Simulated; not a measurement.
{"formula": "Hf4MnIn3", "space_group": "P4/mmm", "property": "Bader charges", "method": {"name": "r²SCAN, with Bader's analysis of the density", "program": "our DFT code", "known_error": "In our tests on over 100 crystals, our DFT code's and VASP's mean charges of an element differed by 0.01 e in the median, and by about 0.3 e at most, in perchlorates, where our DFT code's match a calculation with all the electrons."}, "notes": ["A Bader charge is not an oxidation state: in a salt it's usually smaller, and in an alloy it also counts how the atoms share the space.", "Our own script averages the atoms' charges, and gives any maximum of the density on a bond between two like atoms of a non-metal or metalloid to those atoms.", "Electrons between the atoms, as in an electride, count as an atom's unless the density has a maximum there.", "The values leave out spin–orbit coupling.", "The remaining notes are on the crystal's structure and ground state.", "r²SCAN can give a metal moments that are too large, or that the real one lacks, and can choose the wrong order."], "caution": "The crystal's structure or ground state is in some doubt; see the notes after the results.", "values": {"mean_charges_e": {"Hf": 0.78, "Mn": -0.7, "In": -0.81}, "mean_basin_volumes_Å3": {"Hf": 18.4, "Mn": 18.3, "In": 24.5}}, "structure": {"cell": {"a": 3.086, "c": 17.331}, "sites": [["Hf", "2g", 0, 0, 0.1088], ["Hf", "2g", 0, 0, 0.3721], ["Mn", "1c", 0.5, 0.5, 0], ["In", "1d", 0.5, 0.5, 0.5], ["In", "2h", 0.5, 0.5, 0.2426]], "relaxed_in": "r²SCAN", "starting_structure": "a calculated one from the Alexandria database"}, "ground_state": {"method": "r²SCAN", "program": "our DFT code", "energy_above_hull_meV_per_atom": 32, "magnetic_order": "ferromagnetic", "kind_of_order_is_decided_in_this_method": false}, "notes_on_the_results": {"notes": ["The remaining notes are on the crystal's structure and ground state.", "The magnetic order is undecided, since the lowest states are too close to rank with confidence."]}, "run_times": {"this_property": ["Our DFT code, r²SCAN single point with Bader charges (8 atoms, 484 k-points, spin-polarised): 76 s on 4 vCPUs (AMD EPYC)."]}}